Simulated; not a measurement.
{"material": "amorphous SiO₂/largely crystalline HfO₂ with an oxide layer of 75% Rb and 25% Ti", "family": "dipole layers between amorphous silica and largely crystalline hafnia", "design": {"dopant": "Ti", "codopant": "Rb", "share": 75}, "added_cations_1e14_per_cm2": {"Rb": 5.44, "Ti": 1.81}, "method": "Learned potentials made this structure. NEP89 quenched the two films, and PET-MAD relaxed them, and then, with every mass set to 25 u, melted the middle of the stack at 5000 K, held it at 3200 K for 4.5 ps, cooled it to 1400 K in 9 ps and then to 100 K, and relaxed it. r²SCAN at 500 eV (PAW, Γ point, dipole correction) then relaxed it for up to 12 steps, towards 0.12 eV/Å. Atoms tagged 0 stayed where the potentials put them, and those tagged 2 moved as one body. The undoped stacks' and crystalline oxides' values were calculated beforehand in the DFT code, with the same PAW files. A threshold shift is the vacuum step of a blank, which is the same stack with a layer of HfO₂, less this stack's.", "check_against_measurements": "This method missed its check: for six elements, differences between mean shifts were 0.32 V off, where 0.25 was allowed and predicting no change gives 0.44. That supports a large change's direction, and not its size. The other quantities are unchecked. No measured shift was compared for Rb. Measured with Ti alone, in other stacks: about +0.25 V for 1 nm of its oxide (Maeng et al., Applied Physics Letters 96, 082905, 2010).", "limits": "There is no silicon channel, gate metal or fixed charge, and the layer was put at the interface by hand. The potentials have no explicit long-range electrostatics. PET-MAD's energies favour large dipoles more than r²SCAN's do, so it probably exaggerates differences between layers. The slab's free faces can set its gap. The melt's height is fixed by an assumed volume for each oxide, which the added thickness mostly repeats.", "note": "This is one small glass. Its step scatters from glass to glass by 0.6 to 1.2 V, depending on the layer, so only the mean of many is a prediction. A state's shares are as the DFT code divides it among the atoms, and another division would give other shares.", "zero_of_the_shifts": "The blank only adds HfO₂ to HfO₂, which should shift nothing, yet its vacuum step lies 0.26 ± 0.05 V from that of the stack with no layer, for an unknown cause. So the zero of these shifts is unsure by about that much, and those from the blank were mostly more negative than the measured ones.", "threshold_shift_of_all_cells_V": {"mean": -1.564, "standard_error": 0.106, "cells": 126, "mean_from_the_stack_with_no_layer": -1.302}, "r2SCAN": {"vacuum_step_hafnia_less_silica_eV": 1.343, "slab_gap_eV": 2.649, "highest_filled_state_shares": {"O": 0.96, "Si": 0.0, "Hf": 0.04, "Rb": 0.0, "Ti": 0.0}, "lowest_empty_state_shares": {"O": 0.7, "Si": 0.27, "Hf": 0.0, "Rb": 0.02, "Ti": 0.0}, "threshold_shift_V": -2.489, "largest_force_left_eV_per_angstrom": 0.117, "dopants": {"Rb": {"effective_coordination_number": 5.6, "oxygen_bond_angstrom": 2.904, "share_of_its_oxygens_on_Si": 0.55, "share_of_its_oxygens_on_Hf": 0.55}, "Ti": {"effective_coordination_number": 3.9, "oxygen_bond_angstrom": 1.81, "share_of_its_oxygens_on_Si": 0.25, "share_of_its_oxygens_on_Hf": 0.75}}, "Si_O_Si_bridges": 45, "oxygens_on_one_Si": 6, "O_O_bonds": 0}, "structure_from_the_learned_potentials": {"cell_angstrom": [10.5, 10.5, 29.0], "elements": "O O O O O O O O O Si O O Si Si O Si Si Si O O O O O O O Si O O O O O Si O O O O O O O O O O Si Si Si O Si O O O Si O O O Si Si O O Si Si Si O Si O Si Si O O Si O Si Si O Hf O O Hf Hf Hf O O Hf Hf O O O O Hf O O O O Hf Hf Hf Hf Hf O O O O Hf Hf O O O Hf O Hf O O O Hf Hf O O Hf O O Hf O Hf O O O Hf Hf O O O O O O Hf O O O O O O O O O O O Rb Rb Rb Ti Rb O O Rb Ti O O Rb O O", "tags": "011011101101010001010010001001110010000111001101111111010001000001001111211122121221111211221111112221122222122211212222221212211111221222121111111111111111111", "positions_angstrom": [[2.528, 2.356, 7.677], [2.443, 8.224, 10.779], [9.54, 0.855, 10.066], [9.384, 2.866, 5.404], [1.549, 2.141, 9.945], [8.998, 3.236, 11.326], [6.603, 8.353, 10.459], [5.701, 1.542, 8.062], [6.646, 9.798, 12.827], [1.502, 8.465, 9.501], [9.777, 0.232, 5.674], [0.682, 4.654, 11.665], [1.121, 2.605, 8.451], [8.498, 1.748, 10.959], [4.651, 5.591, 5.134], [5.046, 5.304, 8.289], [5.757, 1.38, 6.449], [10.253, 10.05, 9.445], [10.267, 6.33, 7.49], [8.611, 0.878, 12.314], [6.161, 8.542, 7.792], [0.676, 4.146, 8.294], [4.566, 8.638, 12.137], [8.3, 8.687, 6.122], [2.06, 7.514, 8.275], [2.782, 2.344, 6.058], [2.995, 0.239, 11.375], [6.246, 7.569, 5.349], [6.214, 5.723, 7.257], [10.459, 8.531, 10.141], [1.381, 10.065, 9.065], [9.599, 4.754, 11.355], [2.756, 3.814, 5.37], [6.211, 10.37, 5.975], [6.999, 1.961, 10.301], [10.495, 1.789, 7.609], [9.468, 9.701, 8.128], [2.093, 6.323, 5.965], [4.251, 1.66, 5.836], [4.42, 9.302, 9.571], [2.504, 2.644, 12.214], [9.135, 8.197, 13.571], [6.706, 8.83, 6.295], [8.045, 3.649, 5.991], [3.63, 9.3, 10.991], [6.754, 1.802, 13.791], [3.29, 5.213, 5.953], [6.728, 7.135, 12.764], [4.318, 2.141, 10.292], [4.932, 6.643, 9.238], [2.841, 1.8, 10.888], [5.602, 4.028, 9.168], [8.299, 10.443, 14.834], [7.843, 6.767, 15.084], [1.117, 7.121, 7.004], [7.588, 0.438, 13.488], [1.428, 1.684, 5.41], [7.371, 4.934, 5.162], [9.78, 4.975, 8.256], [1.899, 4.135, 12.686], [6.162, 5.963, 5.651], [6.855, 2.518, 6.014], [9.676, 9.382, 6.558], [8.59, 4.231, 7.43], [10.389, 1.69, 5.978], [5.552, 8.167, 9.213], [3.717, 4.89, 7.483], [0.492, 8.458, 6.312], [6.198, 8.474, 12.035], [9.356, 5.293, 9.814], [5.669, 2.405, 9.42], [8.225, 6.888, 13.486], [3.539, 9.039, 23.866], [4.96, 3.4, 17.162], [7.184, 10.279, 20.106], [3.599, 4.596, 20.228], [1.79, 2.638, 23.435], [1.791, 7.887, 23.433], [1.799, 4.369, 19.032], [7.042, 6.598, 23.802], [5.959, 2.479, 19.03], [3.539, 5.223, 22.335], [5.29, 7.886, 23.434], [8.793, 1.176, 18.419], [1.135, 3.789, 14.102], [4.967, 0.037, 17.875], [6.835, 5.266, 20.278], [0.044, 10.473, 22.335], [3.52, 7.515, 20.02], [3.479, 3.748, 15.869], [0.038, 3.789, 23.859], [5.289, 9.353, 22.046], [1.743, 0.744, 19.222], [1.819, 8.09, 16.517], [5.235, 6.172, 19.683], [4.217, 8.858, 18.6], [4.458, 2.558, 20.213], [10.046, 8.009, 19.554], [0.041, 6.599, 23.802], [3.542, 1.349, 23.808], [1.791, 4.102, 22.044], [6.755, 0.653, 18.306], [10.194, 2.267, 17.539], [8.793, 9.357, 22.042], [1.792, 1.376, 21.854], [8.794, 6.628, 21.848], [8.79, 2.636, 23.428], [0.041, 9.04, 23.86], [9.011, 9.653, 19.418], [7.038, 3.787, 23.855], [5.287, 1.374, 21.848], [7.042, 1.347, 23.799], [8.627, 8.599, 15.742], [1.44, 7.345, 19.848], [5.29, 6.625, 21.85], [1.889, 6.286, 18.242], [5.289, 2.637, 23.429], [8.79, 4.106, 22.041], [8.796, 1.377, 21.846], [0.04, 5.222, 22.333], [1.793, 6.624, 21.85], [7.041, 10.471, 22.333], [0.146, 0.045, 20.176], [3.54, 3.79, 23.861], [6.348, 1.784, 16.586], [7.039, 5.222, 22.333], [3.54, 10.472, 22.339], [10.254, 8.122, 16.528], [3.566, 0.598, 20.166], [3.829, 8.164, 16.854], [1.955, 6.289, 15.493], [0.728, 2.626, 19.295], [1.793, 9.351, 22.042], [8.792, 7.889, 23.43], [5.884, 7.79, 18.837], [3.54, 6.598, 23.805], [0.041, 1.348, 23.805], [5.288, 4.104, 22.039], [1.028, 0.915, 17.291], [7.041, 9.038, 23.859], [7.957, 9.405, 17.551], [5.097, 5.117, 17.941], [3.327, 2.728, 18.515], [0.868, 4.03, 17.124], [9.056, 2.772, 15.91], [5.548, 4.219, 12.433], [0.572, 0.887, 14.165], [4.896, 6.424, 15.168], [7.331, 2.676, 15.378], [1.229, 7.406, 13.065], [2.023, 9.191, 18.596], [3.064, 5.166, 12.824], [4.272, 0.046, 15.16], [1.86, 4.536, 15.635], [6.308, 4.089, 15.577], [1.956, 9.211, 15.021], [8.696, 5.848, 18.453], [0.505, 5.378, 20.161], [8.842, 5.649, 12.526]]}, "structure_after_r2SCAN": {"cell_angstrom": [10.5, 10.5, 29.0], "elements": "O O O O O O O O O Si O O Si Si O Si Si Si O O O O O O O Si O O O O O Si O O O O O O O O O O Si Si Si O Si O O O Si O O O Si Si O O Si Si Si O Si O Si Si O O Si O Si Si O Hf O O Hf Hf Hf O O Hf Hf O O O O Hf O O O O Hf Hf Hf Hf Hf O O O O Hf Hf O O O Hf O Hf O O O Hf Hf O O Hf O O Hf O Hf O O O Hf Hf O O O O O O Hf O O O O O O O O O O O Rb Rb Rb Ti Rb O O Rb Ti O O Rb O O", "tags": "011011101101010001010010001001110010000111001101111111010001000001001111211122121221111211221111112221122222122211212222221212211111221222121111111111111111111", "positions_angstrom": [[2.528, 2.356, 7.677], [2.428, 8.197, 10.789], [9.518, 0.82, 10.055], [9.384, 2.866, 5.404], [1.537, 2.107, 9.928], [8.978, 3.171, 11.277], [6.6, 8.326, 10.441], [5.701, 1.542, 8.062], [6.65, 9.69, 12.832], [1.492, 8.442, 9.516], [9.777, 0.232, 5.674], [0.652, 4.599, 11.586], [1.121, 2.605, 8.451], [8.465, 1.685, 10.97], [4.651, 5.591, 5.134], [5.046, 5.304, 8.289], [5.757, 1.38, 6.449], [10.241, 10.02, 9.459], [10.267, 6.33, 7.49], [8.6, 0.793, 12.301], [6.161, 8.542, 7.792], [0.676, 4.146, 8.294], [4.56, 8.591, 12.11], [8.3, 8.687, 6.122], [2.06, 7.514, 8.275], [2.782, 2.344, 6.058], [2.986, 0.208, 11.358], [6.246, 7.569, 5.349], [6.214, 5.723, 7.257], [10.442, 8.492, 10.127], [1.366, 10.038, 9.069], [9.565, 4.687, 11.327], [2.756, 3.814, 5.37], [6.211, 10.37, 5.975], [6.964, 1.912, 10.308], [10.495, 1.789, 7.609], [9.468, 9.701, 8.128], [2.093, 6.323, 5.965], [4.251, 1.66, 5.836], [4.395, 9.275, 9.558], [2.488, 2.614, 12.2], [9.02, 8.098, 13.482], [6.706, 8.83, 6.295], [8.045, 3.649, 5.991], [3.621, 9.268, 10.991], [6.707, 1.681, 13.742], [3.29, 5.213, 5.953], [6.64, 7.004, 12.705], [4.29, 2.125, 10.266], [4.911, 6.642, 9.217], [2.824, 1.772, 10.887], [5.598, 4.015, 9.146], [8.285, 10.348, 14.835], [7.769, 6.607, 15.019], [1.117, 7.121, 7.004], [7.584, 0.342, 13.486], [1.428, 1.684, 5.41], [7.371, 4.934, 5.162], [9.78, 4.975, 8.256], [1.835, 4.091, 12.662], [6.162, 5.963, 5.651], [6.855, 2.518, 6.014], [9.676, 9.382, 6.558], [8.59, 4.231, 7.43], [10.389, 1.69, 5.978], [5.543, 8.16, 9.213], [3.717, 4.89, 7.483], [0.492, 8.458, 6.312], [6.188, 8.391, 12.025], [9.318, 5.262, 9.792], [5.655, 2.394, 9.43], [8.142, 6.775, 13.437], [3.303, 8.714, 23.798], [4.714, 3.115, 17.13], [6.906, 10.01, 20.044], [3.382, 4.312, 20.176], [1.554, 2.313, 23.368], [1.554, 7.562, 23.366], [1.599, 4.12, 19.002], [6.806, 6.273, 23.734], [5.73, 2.213, 18.984], [3.303, 4.898, 22.267], [5.054, 7.561, 23.366], [8.603, 0.885, 18.392], [0.994, 3.711, 14.013], [4.807, -0.215, 17.787], [6.576, 4.947, 20.195], [-0.192, 10.148, 22.267], [3.292, 7.265, 19.998], [3.256, 3.461, 15.806], [-0.198, 3.464, 23.791], [5.053, 9.028, 21.978], [1.526, 0.479, 19.198], [1.723, 7.893, 16.53], [4.999, 5.904, 19.632], [4.047, 8.668, 18.678], [4.259, 2.271, 20.185], [9.84, 7.754, 19.458], [-0.195, 6.274, 23.734], [3.305, 1.024, 23.74], [1.555, 3.777, 21.976], [6.569, 0.413, 18.259], [9.986, 2.038, 17.569], [8.556, 9.032, 21.974], [1.556, 1.051, 21.786], [8.557, 6.303, 21.78], [8.554, 2.311, 23.361], [-0.195, 8.715, 23.792], [8.778, 9.381, 19.427], [6.801, 3.462, 23.787], [5.051, 1.049, 21.78], [6.805, 1.022, 23.731], [8.515, 8.46, 15.722], [1.218, 7.082, 19.819], [5.054, 6.3, 21.782], [1.693, 6.031, 18.21], [5.052, 2.312, 23.361], [8.553, 3.78, 21.973], [8.56, 1.052, 21.778], [-0.196, 4.897, 22.266], [1.557, 6.299, 21.783], [6.804, 10.146, 22.265], [-0.071, -0.243, 20.121], [3.304, 3.465, 23.794], [6.168, 1.563, 16.534], [6.803, 4.897, 22.266], [3.304, 10.147, 22.272], [10.148, 7.976, 16.431], [3.372, 0.255, 20.078], [3.694, 7.923, 16.929], [1.842, 6.088, 15.494], [0.519, 2.368, 19.282], [1.557, 9.026, 21.974], [8.555, 7.564, 23.362], [5.685, 7.545, 18.854], [3.304, 6.272, 23.738], [-0.196, 1.023, 23.738], [5.052, 3.779, 21.972], [0.797, 0.686, 17.256], [6.805, 8.713, 23.791], [7.772, 9.142, 17.499], [4.801, 4.838, 17.88], [3.104, 2.431, 18.49], [0.692, 3.784, 17.095], [8.866, 2.701, 15.972], [5.432, 4.093, 12.6], [0.614, 0.743, 14.329], [4.797, 6.248, 15.268], [7.172, 2.52, 15.395], [1.137, 7.305, 13.077], [1.827, 8.945, 18.539], [2.986, 5.138, 12.778], [4.321, -0.35, 15.121], [1.676, 4.338, 15.631], [6.093, 3.888, 15.576], [1.938, 8.996, 15.011], [8.46, 5.621, 18.432], [0.276, 5.107, 20.09], [8.78, 5.542, 12.485]]}, "run_times": ["melt and quench of 2 cells with the learned potential PET-MAD, 64 runs (159 atoms): 2,963 to 5,869 s each on 4 vCPUs (AMD EPYC, Intel Xeon).", "r²SCAN relaxation, 126 runs (159 atoms): 98 to 1,283 s each on 16 vCPUs (AMD EPYC, Intel Xeon).", "HSE06 single point, 4 runs (159 atoms): 597 to 708 s each on 16 vCPUs (AMD EPYC)."]}